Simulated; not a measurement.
{"formula": "KLaSiS4", "space_group": "P2_1", "property": "orbital make-up of the electronic states", "method": {"name": "r²SCAN+rVV10, with Löwdin's projections of the states", "program": "our DFT code", "known_error": "In our tests on 61 crystals, our DFT code and VASP agreed within 0.05 eV on a centre and 1 point on a share nine times in ten, but another choice of orbitals often changes a share by 10 to 60% of itself, and typically moves a centre by 0.1 eV, or by 0.3 for an early metal's d and 0.7 for a metal's p."}, "notes": ["Our DFT code projects the states on free atoms' orbitals, made orthogonal by Löwdin's method, and our own script averages over energy, so counts and shares are approximate.", "A shell's centre is the mean energy of the middle 80% of its filled states, over all its element's atoms, and its marks are the means around their 10% and 90% points. Its count includes its share of the bonds, so a formally empty shell has one too.", "Energies are from the valence-band top, and states are counted down to −12 eV, or −17 for K 3p, La 5d, Si 3p and S 3p. A shell may have gaps between its marks, so its centre is a mean and needn't be a level. Weight in a distant band can pull a mark far out, and the centre too.", "The shares of the highest filled and the lowest empty state are means over any states that are degenerate with them. Those within 0.3 eV can differ, since a flatter band nearby can outweigh that state.", "The rest of the states lies in shells that aren't named, such as most elements' outer s, or in no orbital, as between the atoms. Most metals' empty p shells aren't projected on, so their neighbours' counts and shares take in part of that weight.", "The d shell of La is wide enough to take in part of the neighbours' states, so its weight in the filled states can be too high.", "The f shell of La is empty in the free atom, so its count is mixed in from other states, and its weight in the filled states depends much on the projection.", "r²SCAN puts the empty f levels of La too low, so their share of the lowest empty states can be too high.", "The remaining notes are on the crystal's structure and ground state.", "The gap in r²SCAN+rVV10 is typically 20 to 30% too narrow, by our tests."], "values": {"filled_shells": {"K 3p": {"electrons_per_atom": 6.0, "centre_eV": -12.72, "lower_mark_eV": -12.8, "upper_mark_eV": -12.5}, "La 5d": {"electrons_per_atom": 1.7, "centre_eV": null, "lower_mark_eV": null, "upper_mark_eV": -0.8}, "La 4f": {"electrons_per_atom": 0.2, "centre_eV": -1.22, "lower_mark_eV": -5.0, "upper_mark_eV": -0.4}, "Si 3p": {"electrons_per_atom": 2.2, "centre_eV": null, "lower_mark_eV": null, "upper_mark_eV": -3.0}, "S 3p": {"electrons_per_atom": 4.8, "centre_eV": -1.81, "lower_mark_eV": -4.4, "upper_mark_eV": -0.5}}, "shares_within_0.3_eV_of_the_valence_band_top_percent": {"S 3p": 93, "La 4f": 2, "La 5d": 2, "the rest": 3}, "shares_within_0.3_eV_of_the_conduction_band_bottom_percent": {"La 5d": 61, "La 4f": 14, "S 3p": 8, "Si 3p": 2, "the rest": 14}, "shares_of_the_highest_filled_state_percent": {"S 3p": 94, "La 5d": 2, "La 4f": 1, "the rest": 3}, "shares_of_the_lowest_empty_state_percent": {"La 5d": 69, "S 3p": 9, "La 4f": 3, "Si 3p": 2, "the rest": 17}}, "structure": {"cell": {"a": 6.567, "b": 6.609, "c": 8.597, "beta": 107.56}, "sites": [["K", "2a", 0.2222, 0, 0.4324], ["La", "2a", 0.2679, 0.0113, 0.9477], ["Si", "2a", 0.2886, 0.4918, 0.1903], ["S", "2a", 0.0935, 0.4913, 0.3436], ["S", "2a", 0.108, 0.4686, 0.9383], ["S", "2a", 0.4869, 0.7519, 0.2264], ["S", "2a", 0.4892, 0.7495, 0.7643]], "relaxed_in": "r²SCAN+rVV10", "starting_structure": "a calculated one from the Materials Project"}, "ground_state": {"method": "r²SCAN+rVV10", "program": "our DFT code", "energy_above_hull_meV_per_atom": 0, "magnetic_order": "none"}, "notes_on_the_results": {"notes": ["Part of La 5d lies far down, among the s bands, which pull its lower mark down to −11.7 eV, and can pull its centre too, which comes out at −3.07 eV, so neither is given as a value.", "Part of Si 3p lies far down, among the s bands, which pull its lower mark down to −12.1 eV, and can pull its centre too, which comes out at −6.47 eV, so neither is given as a value.", "The highest energy at which K 3p holds most of the states is −12.55 eV, and the next band begins 0.55 eV above that."]}, "run_times": {"this_property": ["Our DFT code, r²SCAN+rVV10 single point with density of states (14 atoms, 48 k-points, 567-point k-mesh for the density of states): 56 s on 16 vCPUs (AMD EPYC)."]}}